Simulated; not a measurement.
{"formula": "C2H5KN3O3PS2", "space_group": "P-1", "property": "refractive index and optical absorption", "method": {"name": "r²SCAN+rVV10 by independent particles, moved to HSE06's gap, without excitons, local fields, phonons or spin–orbit coupling", "program": "dft", "known_error": "In our tests on 54 crystals with direct gaps over 1.2 eV, it missed the refractive index measured below the gap by 3% on average, while Abbe numbers were about a quarter too high, and absorption near the edge was often only half the measured."}, "notes": ["Local fields, which are strong in a molecule or a molecular ion, would lower the index most along its bonds, and can halve the birefringence, though they hardly changed a carbonate's.", "Coordinates of k are in the reciprocal axes of the conventional cell.", "The remaining notes are on the crystal's structure and ground state.", "The gap in r²SCAN+rVV10 is typically 20 to 30% too narrow, by our tests."], "structure": {"cell": {"a": 6.591, "b": 6.744, "c": 10.273, "alpha": 89.79, "beta": 75.93, "gamma": 81.79}, "sites": [["K", "2i", 0.1599, 0.3774, 0.2155], ["C", "2i", 0.2089, 0.9686, 0.6238], ["C", "2i", 0.3056, 0.2896, 0.53], ["P", "2i", 0.4112, 0.1792, 0.761], ["O", "2i", 0.114, 0.8267, 0.6131], ["O", "2i", 0.2965, 0.4063, 0.4378], ["O", "2i", 0.4178, 0.6853, 0.8929], ["N", "2i", 0.1831, 0.1377, 0.5499], ["N", "2i", 0.3446, 0.9666, 0.7042], ["N", "2i", 0.4332, 0.3008, 0.614], ["H", "2i", 0.078, 0.1402, 0.4902], ["H", "2i", 0.3385, 0.5715, 0.9058], ["H", "2i", 0.3536, 0.8457, 0.7658], ["H", "2i", 0.3883, 0.7512, 0.9817], ["H", "2i", 0.4664, 0.5924, 0.4065], ["S", "2i", 0.1665, 0.3106, 0.9014], ["S", "2i", 0.3103, 0.8688, 0.1988]], "relaxed_in": "r²SCAN+rVV10", "starting_structure": "a calculated one from the Materials Project"}, "values": {"refractive_index_at_long_wavelengths": 1.76, "electronic_permittivity": 3.11, "refractive_index_at_589_nm": 1.8, "refractive_index_at_589_nm_by_polarisation": {"at 39° from b": 1.75, "at 46° from c": 1.77, "at 23° from a": 1.87}, "birefringence_at_long_wavelengths": 0.111, "birefringence_at_589_nm": 0.115, "abbe_number": 32, "onset_of_direct_absorption_at_1_per_μm_eV": 4.84, "onset_above_band_gap_eV": 0.13, "onset_of_direct_absorption_at_10_per_μm_eV": 5.15, "direct_absorption_at_589_nm_per_μm": 0, "efficiency_of_an_ideal_solar_cell_0.5_μm_thick_by_direct_absorption_percent": 0.0}, "ground_state": {"method": "r²SCAN+rVV10", "program": "dft", "energy_above_hull_meV_per_atom": 96, "magnetic_order": "none"}, "notes_on_the_results": {"notes": ["Every transition is moved up by 0.85 eV, which makes the least direct gap 4.79 eV, as in HSE06. The band gap in HSE06 is 4.70 eV, and without phonons nothing is absorbed between the two.", "The transition across r²SCAN+rVV10's least direct gap, at a point near k = (0.1, 0, 0.4), is weak: its Kane energy 2|p|²/m is 0.01 eV, as a mean over polarisations. The first transition at that point whose mean Kane energy is 1 eV or more lies 1.30 eV higher.", "Some polarisation reaches 1 per μm at 4.80 eV, and each has done so by 5.22 eV. But they don't all reach it at once until 5.71 eV.", "Up to 12 eV, the mean ε₂, smoothed, has 6 peaks, of which the lowest in energy and the most prominent are 1.1 at 5.3 eV, 5.2 at 6.9 eV, 3.7 at 8.5 eV and 3.5 at 9.6 eV.", "The onsets share the error of HSE06's gap. In our tests on crystals other than halides to which it gave 4 to 6 eV, HSE06 missed 14 measured band gaps by 0.4 eV on average, nearly always too narrow, and 28 edges of absorption by as much, either way."]}, "run_times": {"this_property": ["HSE06 single point with band energies (34 atoms, 12 k-points, bands at 7 k-points): 30 s on 16 vCPUs (AMD EPYC).", "r²SCAN+rVV10 single point with independent-particle optics, 2 runs (34 atoms, 48 k-points): 25 s (1 k-point for the optics, 57 empty bands) and 3.5 min (97 empty bands) on 16 vCPUs (AMD EPYC).", "Together these used 71 vCPU-minutes."]}}